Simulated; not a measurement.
{"property": "migration barrier of a dopant or an impurity", "host": "ZnS", "host_structure": "zinc-blende", "guest": "Ta", "defect": "interstitial Ta", "charge": 2, "unpaired_electrons": 3, "choice_of_charge": "A rough first look in r²SCAN tried the charges +4, +3, +2, +1 and 0. This one was taken as the lowest of those over part of the gap. It needn't be the stable one at a given Fermi level.", "definition": "The highest point of the lowest path that was found on which the guest can travel without end in at least one direction, counted from the defect's lowest form (a form is a relaxed local minimum), at a fixed charge and spin. As for diffusion in equilibrium, the path needn't pass through that form, though a guest that starts there has to get out of it first. The guest may take a host atom's site while that atom stays beside it (within 3.3 Å for the lowest form, unless the path has a lower one, and about 4.7 Å on the way, or 0.3 Å more in the larger cell). It leaves out the energy to form the defect, and any trapping at others.", "method": "Plane-wave PAW DFT in our DFT code, on the host's r²SCAN lattice, with the supercell fixed and all atoms free. Forms were relaxed from many starts and joined by climbing-image elastic bands, in r²SCAN at 420 eV, in 64 sites with 2×2×2 k-points. The search then went on from its low forms and hops in 216 sites with one mean-value k-point. In all it took 187 relaxations and 120 bands in r²SCAN. r²SCAN's barrier is from single points on the deciding structures, at 520 eV with 2×2×2 k-points. HSE06's adds to each of those the change from r²SCAN to HSE06 in the 64-site cell, where both relaxed the forms and the bands. HSE06 had no search of its own. The number of unpaired electrons was held, and a path on which it changes could be lower. A charged cell has a uniform background, and no correction, which would nearly cancel in a barrier. There is no zero-point, thermal, spin–orbit or added dispersion term.", "known_errors": "Against measured barriers of interstitials, r²SCAN missed 13 in covalent semiconductors, mostly silicon, by 0.11 eV on average (at worst 0.75 too low); 5 of H, Li and He in TiO₂, SnO₂ and In₂O₃ by 0.42 eV on average (at worst 1.15 too low); and 10 loosely measured ones, most in nitrides, by 0.43 eV on average (at worst 1.15 too low). HSE06 did about as well. None was of a halogen or in HfO₂, ZrO₂ or Al₂O₃, and a measured barrier can include trapping or be along a harder direction. The search can miss a lower form or path. A second one, with other random starts and twice the effort, moved 3 of 97 barriers by over 0.1 eV. VASP, on the same structures, came within 0.02 eV of 18 r²SCAN barriers of closed-shell defects in hosts with a gap, on average, and 0.11 at worst.", "doubts": ["Some of these results are doubtful; see the notes after them."], "migration_barrier_eV": {"r2SCAN": 1.49, "HSE06": 1.66}, "r2SCAN_barrier_is_for_travel": "in all three dimensions", "directions": {"about": "These are r²SCAN's as relaxed, and those by extent count from form A. Directions and planes are in the conventional cell, and stand for their equivalents, which together may span more dimensions than one path does. All but the lowest had a lighter search, and so are upper bounds.", "r2SCAN_barriers_by_extent_of_travel_eV": {"in all three dimensions": 1.49}}, "path": {"about": "Structures and energies here are r²SCAN's as relaxed, before the final single points, and energies count from form A. A letter stands for all of a form's copies by symmetry, and a hop may be taken either way. Up to five of the lowest forms are listed, with those on the path. Other atoms than those named may lie well off their sites.", "forms": {"A": {"r2SCAN_energy_eV": 0.0, "is": "Ta between the sites. Nearest to the guest are 6 S at 2.65 Å and 4 Zn at 2.67 to 2.68 Å."}, "B": {"r2SCAN_energy_eV": 0.67, "is": "Ta on a site of Zn, with a displaced Zn atom 2.8 Å from it. Nearest to the guest are 4 S at 2.42 to 2.46 Å and 1 Zn at 2.75 Å."}, "C": {"r2SCAN_energy_eV": 1.02, "is": "Ta on a site of Zn, with a displaced Zn atom 2.7 Å from it. Nearest to the guest are 4 S at 2.37 to 2.50 Å and 1 Zn at 2.72 Å."}, "D": {"r2SCAN_energy_eV": 1.04, "is": "Ta 0.3 Å from a site of Zn, with a displaced Zn atom 2.7 Å from it. Nearest to the guest are 4 S at 2.38 to 2.53 Å and 1 Zn at 2.68 Å."}, "E": {"r2SCAN_energy_eV": 1.14, "is": "Ta between the sites. Nearest to the guest are 1 S at 2.28 Å, 3 S at 2.50 to 2.57 Å and 2 Zn at 2.71 to 2.72 Å."}}, "hops": [{"hop": 1, "between": ["A", "C"], "largest_moves": "Zn by 2.4 Å and Ta by 2.3 Å", "r2SCAN_energies_along_it_eV": [0.0, 0.18, 0.76, 1.25, 1.49, 1.3, 1.04, 1.02], "is_the_highest": true, "its_moments_or_occupations_change_on_the_way": true}], "a_sequence_of_hops_that_repeats": [1, 1], "at_the_highest_saddle": "Nearest to the guest are 3 S at 2.41 to 2.46 Å and 1 Zn at 2.81 Å."}, "other_spins_with_energies_over_this_lowest_form": [{"unpaired_electrons": 1, "lowest_form_eV": {"r2SCAN": 0.38, "HSE06": 0.38}, "top_of_its_path_eV": {"r2SCAN": 1.21, "HSE06": 1.48}}], "r2SCAN_as_relaxed_by_sites_in_the_supercell_eV": {"64": 1.51, "216": 1.49, "64, for the larger cell's form and saddle": 1.51}, "structures": {"about": "The cells are the host's r²SCAN ones. The atoms are those within 4.5 Å of the guest, in Å from it, as r²SCAN relaxed them. The saddle needn't lie beside the lowest form.", "space_group": "F-43m (216)", "conventional_cell_ang": [[5.389, 0.0, 0.0], [0.0, 5.389, 0.0], [0.0, 0.0, 5.389]], "supercell_ang": [[0.0, -16.167, 0.0], [-16.167, 0.0, 0.0], [0.0, 0.0, -16.167]], "lowest_form": ["Ta 0.00 0.00 0.00", "S 2.64 -0.01 -0.01", "S -0.01 2.65 -0.01", "S -0.01 -0.01 2.65", "S -0.01 -0.01 -2.65", "S -2.65 0.00 -0.01", "S -0.01 -2.65 -0.01", "Zn 1.54 1.54 1.54", "Zn -1.54 1.55 -1.54", "Zn 1.54 -1.55 -1.55", "Zn -1.55 -1.54 1.54", "Zn 4.05 -1.38 1.37", "Zn 1.37 -1.38 4.05", "Zn -1.38 4.05 1.37", "Zn -1.39 1.37 4.05", "Zn 4.05 1.37 -1.39", "Zn 1.37 4.05 -1.38", "Zn 1.37 -4.06 1.37", "Zn 1.37 1.37 -4.06", "Zn -4.06 1.37 1.37"], "highest_saddle": ["Ta 0.00 0.00 0.00", "S -0.87 -2.12 0.71", "S -0.87 0.72 -2.12", "S 2.13 0.88 0.87", "Zn 2.61 -0.71 -0.72", "Zn 0.36 2.14 2.14", "Zn -2.26 -0.74 2.07", "Zn -2.26 2.07 -0.75", "S -0.85 0.61 3.37", "S -0.85 3.37 0.60", "S -3.50 0.63 0.63", "S 2.03 -2.24 -2.24", "Zn 0.57 -3.46 2.02", "Zn 0.57 2.03 -3.47", "Zn 3.36 -0.76 2.22", "Zn 3.36 2.23 -0.76", "Zn -2.21 -3.45 -0.75", "Zn -2.21 -0.75 -3.45", "S 1.87 -2.07 3.36", "S 1.87 3.37 -2.07"]}, "notes_on_the_results": {"doubts": ["If the spin changes on the way, to 1 unpaired electrons, the barrier in r²SCAN could be as low as 1.21 eV. The crossing between the spins wasn't calculated.", "If the spin changes on the way, to 1 unpaired electrons, the barrier in HSE06 could be as low as 1.48 eV. The crossing between the spins wasn't calculated."]}, "warnings_in_any_run_including_those_set_aside": {"cutoff_below_recommended": "The cutoff of 420 eV is below the recommended 500 eV.", "changed_orbitals": "An atom's p, d or f electrons moved to other orbitals or atoms between two SCF runs.", "changed_spin": "The magnetic moment of an atom or the cell changed by 0.8 Bohr magnetons between two SCF runs.", "neb_electronic_states": "The barrier may be based on energies from two different electronic states.", "neb_end_point": "The last end point has a residual force of 0.0653 eV/Å, so the barrier from this end point is underestimated.", "barrier_in_doubt": "The path is highest at an end point, so it has no barrier, to the accuracy of force_tolerance.", "lost_moment": "An atom or the cell lost its initial magnetic moment."}, "run_times": ["a first look at one charge, with several r²SCAN relaxations side by side, in our DFT code (65 atoms): 1,797 s on 16 vCPUs (AMD EPYC).", "a stretch of the search, which is many r²SCAN relaxations and elastic bands, in our DFT code, 17 runs (65 atoms): 673 to 6,877 s each on 16 vCPUs (AMD EPYC, Intel Xeon).", "r²SCAN single point, in our DFT code, 6 runs (65 atoms): 47 to 104 s each on 16 vCPUs (AMD EPYC).", "a stretch of the search, which is many r²SCAN relaxations and elastic bands, in our DFT code, 3 runs (217 atoms): 4,603 to 13,490 s each on 32 vCPUs (AMD EPYC).", "r²SCAN single point, at the higher cutoff and on the finer mesh, in our DFT code, 8 runs (217 atoms): 391 to 797 s each on 16 vCPUs (AMD EPYC, Intel Xeon).", "r²SCAN single point, at the higher cutoff and on the finer mesh, in our DFT code, 5 runs (217 atoms): 361 to 742 s each on 32 vCPUs (AMD EPYC, Intel Xeon).", "relaxations in r²SCAN and then in HSE06, in our DFT code, 4 runs (65 atoms): 369 to 1,253 s each on 16 vCPUs (AMD EPYC).", "elastic bands in r²SCAN and then in HSE06, with their ends' relaxations, in our DFT code, 4 runs (65 atoms): 1,612 to 2,528 s each on 16 vCPUs (AMD EPYC).", "elastic bands in r²SCAN and then in HSE06, with their ends' relaxations, in our DFT code, 7 runs (65 atoms): 1,224 to 6,085 s each on 32 vCPUs (AMD EPYC, Intel Xeon).", "HSE06 single point, in our DFT code, 2 runs (65 atoms): 302 to 392 s each on 16 vCPUs (AMD EPYC)."]}